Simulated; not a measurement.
{"formula": "YNi2Ge3", "space_group": "I4/mmm", "property": "orbital make-up of the electronic states", "method": {"name": "r²SCAN, with Löwdin's projections of the states", "program": "our DFT code", "known_error": "In our tests on 61 crystals, our DFT code and VASP agreed within 0.05 eV on a centre and 1 point on a share nine times in ten, but another choice of orbitals often changes a share by 10 to 60% of itself, and typically moves a centre by 0.1 eV, or by 0.3 for an early metal's d and 0.7 for a metal's p."}, "notes": ["Our DFT code projects the states on free atoms' orbitals, made orthogonal by Löwdin's method, and our own script averages over energy, so counts and shares are approximate.", "A shell's centre is the mean energy of the middle 80% of its filled states, over all its element's atoms, and its marks are the means around their 10% and 90% points. Its count includes its share of the bonds, so a formally empty shell has one too.", "Energies are from the Fermi level, and states are counted down to −12 eV, or −17 for Y 4d, Ge 4s and Ge 4p. A shell may have gaps between its marks, so its centre is a mean and needn't be a level. Weight in a distant band can pull a mark far out, and the centre too.", "Densities of states are of both spins, and are converged to about 5%, except beside narrow peaks and in dips. Those at the Fermi level are averaged over about 0.1 eV, so beside a steep edge they take in its tail.", "The rest of the states lies in shells that aren't named, such as most elements' outer s, or in no orbital, as between the atoms. Most metals' empty p shells aren't projected on, so their neighbours' counts and shares take in part of that weight.", "The d shell of Y is wide enough to take in part of the neighbours' states, so its weight in the filled states and at the Fermi level can be too high."], "structure": {"cell": {"a": 4.038, "c": 24.057}, "sites": [["Y", "4e", 0, 0, 0.1529], ["Ni", "4d", 0, 0.5, 0.25], ["Ni", "4e", 0, 0, 0.4009], ["Ge", "4e", 0, 0, 0.3031], ["Ge", "8g", 0, 0.5, 0.0516]], "relaxed_in": "r²SCAN", "starting_structure": "a calculated one, made by putting other elements into a structure from the Materials Project or the Crystallography Open Database and relaxing it with the learned potential PET-OMat"}, "values": {"filled_shells": {"Y 4d": {"electrons_per_atom": 2.2, "centre_eV": -2.84, "lower_mark_eV": -8.4, "upper_mark_eV": -0.3}, "Ni 3d": {"electrons_per_atom": 8.9, "centre_eV": -2.23, "lower_mark_eV": -3.7, "upper_mark_eV": -1.0}, "Ge 4s": {"electrons_per_atom": 1.4, "centre_eV": -9.07, "lower_mark_eV": -11.5, "upper_mark_eV": -4.4}, "Ge 4p": {"electrons_per_atom": 2.9, "centre_eV": -3.57, "lower_mark_eV": -7.6, "upper_mark_eV": -0.9}}, "states_at_the_fermi_level_per_eV_per_atom": 0.48, "mean_states_per_eV_per_atom_in_ranges_from_the_fermi_level": {"−1.5 to 0 eV": 0.68, "−0.3 to 0 eV": 0.58, "0 to 0.3 eV": 0.44, "0 to 1.5 eV": 0.31}, "shares_at_the_fermi_level_percent": {"Ni 3d": 40, "Ge 4p": 29, "Y 4d": 21, "Ge 4s": 4, "the rest": 6}, "states_at_the_fermi_level_per_eV_per_atom_of_its_element": {"Y 4d": 0.6, "Ni 3d": 0.58, "Ge 4s": 0.039, "Ge 4p": 0.28}}, "ground_state": {"method": "r²SCAN", "program": "our DFT code", "energy_above_hull_meV_per_atom": 12, "magnetic_order": "none"}, "notes_on_the_results": {"notes": ["Within 1.5 eV of the Fermi level the density of states, per eV and atom and averaged over about 0.1 eV, is highest (1.35) at the lower end of that range. Within 1.5 eV of the Fermi level it is lowest (0.19) at the upper end of that range."]}, "run_times": {"this_property": ["Our DFT code, r²SCAN single point with density of states (12 atoms, 9×9×9 k-mesh, 17×17×17 k-mesh for the density of states): 48 s on 16 vCPUs (AMD EPYC)."]}}